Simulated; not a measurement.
{"formula": "BiNiSbO6", "space_group": "P4_2nm", "property": "orbital make-up of the electronic states", "method": {"name": "r²SCAN+U (U = 2.4 eV on Ni), with Löwdin's projections of the states", "program": "our DFT code", "known_error": "In our tests on eleven compounds of Cr to Ni, VASP's U, which acts on other orbitals than our DFT code's, gave the d states 1 to 9 points more of the valence edge, in one made the lowest empty state another band's, and moved the d states' centre up by up to 0.4 eV and the anion's p down by up to 0.6 in the five where those were compared, while another choice of orbitals often changes a share by 10 to 60% of itself."}, "notes": ["Our DFT code projects the states on free atoms' orbitals, made orthogonal by Löwdin's method, and our own script averages over energy, so counts and shares are approximate.", "A shell's centre is the mean energy of the middle 80% of its filled states, over all its element's atoms, and its marks are the means around their 10% and 90% points. Its count includes its share of the bonds, so a formally empty shell has one too.", "What a shell has below the lowest energy that is counted, as in the 2s bands of N, O and F, is left out, so its count can be short.", "Energies are from the valence-band top, and states are counted down to −12 eV, or −17 for Bi 6s and Sb 5s. A shell may have gaps between its marks, so its centre is a mean and needn't be a level. Weight in a distant band can pull a mark far out, and the centre too.", "The U lowers the filled states of the shell that it acts on and raises the empty ones, so these figures depend on its size.", "The shares of the highest filled and the lowest empty state are means over any states that are degenerate with them. Those within 0.3 eV can differ, since a flatter band nearby can outweigh that state.", "The rest of the states lies in shells that aren't named, such as most elements' outer s, or in no orbital, as between the atoms. Most metals' empty p shells aren't projected on, so their neighbours' counts and shares take in part of that weight.", "These states are calculated without spin–orbit coupling, which would split Bi 6p and Sb 5p.", "The remaining notes are on the crystal's structure and ground state.", "In our tests on oxides of divalent Mn or Ni, the gap in r²SCAN with a U was mostly too narrow, by up to 1.8 eV.", "r²SCAN+U can choose the wrong magnetic order, or give one to a crystal that really has none."], "caution": "The crystal's structure or ground state is in some doubt; see the notes after the results.", "values": {"filled_shells": {"Bi 6s": {"electrons_per_atom": 1.0, "centre_eV": -9.29, "lower_mark_eV": -10.2, "upper_mark_eV": -5.9}, "Bi 6p": {"electrons_per_atom": 1.1, "centre_eV": -4.46, "lower_mark_eV": -6.3, "upper_mark_eV": -2.2}, "Ni 3d": {"electrons_per_atom": 8.2, "centre_eV": -2.09, "lower_mark_eV": -4.7, "upper_mark_eV": -0.3}, "Sb 5s": {"electrons_per_atom": 0.7, "centre_eV": -8.14, "lower_mark_eV": -10.0, "upper_mark_eV": -5.8}, "Sb 5p": {"electrons_per_atom": 1.0, "centre_eV": -4.72, "lower_mark_eV": -6.2, "upper_mark_eV": -2.4}, "O 2p": {"electrons_per_atom": 5.0, "centre_eV": -2.6, "lower_mark_eV": -6.0, "upper_mark_eV": -0.5}}, "shares_within_0.3_eV_of_the_valence_band_top_percent": {"O 2p": 68, "Ni 3d": 29, "the rest": 2}, "shares_within_0.3_eV_of_the_conduction_band_bottom_percent": {"O 2p": 41, "Bi 6s": 22, "Sb 5s": 11, "Ni 3d": 1, "the rest": 25}, "shares_of_the_highest_filled_state_percent": {"O 2p": 71, "Ni 3d": 26, "the rest": 2}, "shares_of_the_lowest_empty_state_percent": {"O 2p": 36, "Bi 6s": 23, "Sb 5s": 12, "Ni 3d": 1, "the rest": 28}}, "structure": {"cell": {"a": 4.747, "c": 9.491}, "sites": [["Bi", "2a", 0, 0, 0], ["Ni", "2a", 0, 0, 0.3317], ["Sb", "2a", 0, 0, 0.6653], ["O", "4c", 0.1871, 0.1871, 0.5035], ["O", "4c", 0.1943, 0.1943, 0.8246], ["O", "4c", 0.2021, 0.2021, 0.1684]], "relaxed_in": "r²SCAN+U (U = 2.4 eV on Ni)", "starting_structure": "a calculated one from the Alexandria database"}, "ground_state": {"method": "r²SCAN+U", "program": "our DFT code", "energy_above_hull_meV_per_atom": 17, "magnetic_order": "antiferromagnetic"}, "notes_on_the_results": {"notes": ["The remaining notes are on the crystal's structure and ground state.", "The ground state's band edges weren't searched for again with spin–orbit coupling, so its gap with that may be too wide."]}, "run_times": {"this_property": ["Our DFT code, r²SCAN+U single point with density of states (36 atoms, 54 k-points, 432-point k-mesh for the density of states, spin-polarised): 13 min on 16 vCPUs (AMD EPYC)."]}}